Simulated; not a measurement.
{"formula": "LiTlCdO3", "space_group": "P2_1/m", "property": "Bader charges", "method": {"name": "r²SCAN, with Bader's analysis of the density", "program": "our DFT code", "known_error": "In our tests on over 100 crystals, our DFT code's and VASP's mean charges of an element differed by 0.01 e in the median, and by about 0.3 e at most, in perchlorates, where our DFT code's match a calculation with all the electrons."}, "notes": ["Sites are numbered by element in the order of the structure's list, and are given only where an element's atoms differ by 0.05 e or more.", "A Bader charge is not an oxidation state: in a salt it's usually smaller, and in an alloy it also counts how the atoms share the space.", "Our own script averages the atoms' charges, and gives any maximum of the density on a bond between two like atoms of a non-metal or metalloid to those atoms.", "The values leave out spin–orbit coupling.", "The remaining notes are on the crystal's structure and ground state.", "The gap of an oxide of Zn, Cd, In or tetravalent Sn in r²SCAN is often half the real one."], "structure": {"cell": {"a": 5.855, "b": 3.286, "c": 7.733, "beta": 91.4}, "sites": [["Li", "2e", 0.1936, 0.25, 0.0052], ["Tl", "2e", 0.5827, 0.25, 0.3012], ["Cd", "2e", 0.9214, 0.25, 0.6767], ["O", "2e", 0.2594, 0.25, 0.5095], ["O", "2e", 0.6023, 0.25, 0.832], ["O", "2e", 0.9102, 0.25, 0.1583]], "relaxed_in": "r²SCAN", "starting_structure": "a calculated one from the Alexandria database"}, "values": {"mean_charges_e": {"Li": 0.91, "Tl": 1.51, "Cd": 1.24, "O": -1.22}, "charges_of_unlike_sites_e": {"O1": -1.17, "O2": -1.18, "O3": -1.31}, "mean_basin_volumes_Å3": {"Li": 3.4, "Tl": 15.7, "Cd": 13.9, "O": 13.8}}, "ground_state": {"method": "r²SCAN", "program": "our DFT code", "energy_above_hull_meV_per_atom": 48, "magnetic_order": "none"}, "run_times": {"this_property": ["Our DFT code, r²SCAN single point with Bader charges (12 atoms, 240 k-points): 36 s on 4 vCPUs (Intel Xeon)."]}}